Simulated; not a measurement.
{"formula": "C15H10Br2N2O2", "space_group": "P-1", "property": "electric field gradients and quadrupole couplings", "method": {"name": "r²SCAN+rVV10", "program": "dft", "known_error": "In our tests on 74 crystals, 83 quadrupole couplings of various elements lay typically 10% from the measured ones, and within 25% four times in five, though small ones can be far off."}, "notes": ["The gradients are for atoms at rest. Vzz is the tensor's principal value of largest size. A coupling is the size of eQVzz/h, for the isotope's tabulated quadrupole moment Q (Stone, IAEA, INDC(NDS)-0833, 2021). A site's number counts its element's sites in the structure's order.", "Our tests had no ²H, and no ¹⁴N in a molecule. Where water or a CH₃, NH₃ or NH₄ group turns, a measured coupling is an average, and can be far smaller.", "The remaining notes are on the crystal's structure and ground state.", "In a crystal of molecules, the gap in r²SCAN+rVV10 was typically 35 to 45% narrower than by G₀W₀ in our tests."], "caution": "Some of these results are doubtful; see the notes after them.", "values": {"sites": {"C1": {"Vzz_1e21_V_per_m2": -4.89, "asymmetry": 0.93}, "C2": {"Vzz_1e21_V_per_m2": 0.93, "asymmetry": 0.59}, "C3": {"Vzz_1e21_V_per_m2": -3.0, "asymmetry": 0.68}, "C4": {"Vzz_1e21_V_per_m2": 2.64, "asymmetry": 0.08}, "C5": {"Vzz_1e21_V_per_m2": -2.97, "asymmetry": 0.72}, "C6": {"Vzz_1e21_V_per_m2": 2.07, "asymmetry": 0.26}, "C7": {"Vzz_1e21_V_per_m2": -3.37, "asymmetry": 0.53}, "C8": {"Vzz_1e21_V_per_m2": 0.91, "asymmetry": 0.68}, "C9": {"Vzz_1e21_V_per_m2": 2.08, "asymmetry": 0.25}, "C10": {"Vzz_1e21_V_per_m2": 1.87, "asymmetry": 0.7}, "C11": {"Vzz_1e21_V_per_m2": 2.81, "asymmetry": 0.2}, "C12": {"Vzz_1e21_V_per_m2": 2.55, "asymmetry": 0.6}, "C13": {"Vzz_1e21_V_per_m2": 1.82, "asymmetry": 0.75}, "C14": {"Vzz_1e21_V_per_m2": -3.46, "asymmetry": 0.61}, "C15": {"Vzz_1e21_V_per_m2": 2.38, "asymmetry": 0.61}, "H1": {"Vzz_1e21_V_per_m2": 2.87, "asymmetry": 0.06, "isotope": "2H", "quadrupole_coupling_size_MHz": 0.199, "highest_NQR_line_MHz": 0.152}, "H2": {"Vzz_1e21_V_per_m2": 2.8, "asymmetry": 0.04, "isotope": "2H", "quadrupole_coupling_size_MHz": 0.194, "highest_NQR_line_MHz": 0.147}, "H3": {"Vzz_1e21_V_per_m2": 2.74, "asymmetry": 0.03, "isotope": "2H", "quadrupole_coupling_size_MHz": 0.19, "highest_NQR_line_MHz": 0.144}, "H4": {"Vzz_1e21_V_per_m2": 2.79, "asymmetry": 0.03, "isotope": "2H", "quadrupole_coupling_size_MHz": 0.193, "highest_NQR_line_MHz": 0.146}, "H5": {"Vzz_1e21_V_per_m2": 2.78, "asymmetry": 0.04, "isotope": "2H", "quadrupole_coupling_size_MHz": 0.192, "highest_NQR_line_MHz": 0.146}, "H6": {"Vzz_1e21_V_per_m2": 2.65, "asymmetry": 0.04, "isotope": "2H", "quadrupole_coupling_size_MHz": 0.183, "highest_NQR_line_MHz": 0.139}, "H7": {"Vzz_1e21_V_per_m2": 2.82, "asymmetry": 0.07, "isotope": "2H", "quadrupole_coupling_size_MHz": 0.195, "highest_NQR_line_MHz": 0.149}, "H8": {"Vzz_1e21_V_per_m2": 2.77, "asymmetry": 0.09, "isotope": "2H", "quadrupole_coupling_size_MHz": 0.192, "highest_NQR_line_MHz": 0.148}, "H9": {"Vzz_1e21_V_per_m2": 2.6, "asymmetry": 0.05, "isotope": "2H", "quadrupole_coupling_size_MHz": 0.18, "highest_NQR_line_MHz": 0.137}, "H10": {"Vzz_1e21_V_per_m2": 2.81, "asymmetry": 0.08, "isotope": "2H", "quadrupole_coupling_size_MHz": 0.194, "highest_NQR_line_MHz": 0.149}, "O1": {"Vzz_1e21_V_per_m2": 16.3, "asymmetry": 0.95, "isotope": "17O", "quadrupole_coupling_size_MHz": 10.1, "highest_NQR_line_MHz": 2.7}, "O2": {"Vzz_1e21_V_per_m2": 16.6, "asymmetry": 0.96, "isotope": "17O", "quadrupole_coupling_size_MHz": 10.3, "highest_NQR_line_MHz": 2.73}, "N1": {"Vzz_1e21_V_per_m2": -10.1, "asymmetry": 0.3, "isotope": "14N", "quadrupole_coupling_size_MHz": 5.01, "highest_NQR_line_MHz": 4.14}, "N2": {"Vzz_1e21_V_per_m2": -10.1, "asymmetry": 0.3, "isotope": "14N", "quadrupole_coupling_size_MHz": 5.0, "highest_NQR_line_MHz": 4.13}, "Br1": {"Vzz_1e21_V_per_m2": 75.1, "asymmetry": 0.08, "Vzz_axis": "towards a neighbouring C", "isotope": "79Br", "quadrupole_coupling_size_MHz": 560, "highest_NQR_line_MHz": 280}, "Br2": {"Vzz_1e21_V_per_m2": 74.5, "asymmetry": 0.07, "Vzz_axis": "towards a neighbouring C", "isotope": "79Br", "quadrupole_coupling_size_MHz": 556, "highest_NQR_line_MHz": 278}}}, "structure": {"cell": {"a": 6.919, "b": 9.922, "c": 10.601, "alpha": 83.06, "beta": 77.84, "gamma": 78.03}, "sites": [["C", "2i", 0.0509, 0.3393, 0.1589], ["C", "2i", 0.1609, 0.596, 0.7847], ["C", "2i", 0.1447, 0.1809, 0.0114], ["C", "2i", 0.1622, 0.1793, 0.7754], ["C", "2i", 0.1705, 0.1142, 0.1281], ["C", "2i", 0.195, 0.1136, 0.8962], ["C", "2i", 0.2158, 0.1005, 0.6714], ["C", "2i", 0.2092, 0.4209, 0.1644], ["C", "2i", 0.2537, 0.9725, 0.1426], ["C", "2i", 0.2808, 0.9696, 0.9046], ["C", "2i", 0.2826, 0.9006, 0.262], ["C", "2i", 0.3035, 0.9598, 0.6867], ["C", "2i", 0.3102, 0.8987, 0.0287], ["C", "2i", 0.365, 0.7626, 0.2616], ["C", "2i", 0.418, 0.697, 0.1457], ["H", "2i", 0.0943, 0.2878, 0.7664], ["H", "2i", 0.1725, 0.5838, 0.6823], ["H", "2i", 0.181, 0.519, 0.1065], ["H", "2i", 0.1966, 0.494, 0.835], ["H", "2i", 0.2017, 0.4412, 0.2646], ["H", "2i", 0.2656, 0.6603, 0.796], ["H", "2i", 0.2402, 0.9539, 0.3498], ["H", "2i", 0.3467, 0.8978, 0.6039], ["H", "2i", 0.3586, 0.3629, 0.1266], ["H", "2i", 0.4841, 0.5878, 0.1461], ["O", "2i", 0.0616, 0.3159, 0.0231], ["O", "2i", 0.1017, 0.2013, 0.2236], ["N", "2i", 0.3348, 0.8972, 0.7994], ["N", "2i", 0.3903, 0.7631, 0.0336], ["Br", "2i", 0.1679, 0.1754, 0.5058], ["Br", "2i", 0.4114, 0.6562, 0.4168]], "relaxed_in": "r²SCAN+rVV10", "starting_structure": "a measured one from the Crystallography Open Database"}, "ground_state": {"method": "r²SCAN+rVV10", "program": "dft", "energy_above_hull_meV_per_atom": 321, "magnetic_order": "none"}, "notes_on_the_results": {"notes": ["By Löwdin's projections, Br1's p orbital along the axis of Vzz holds 1.18 electrons, and the two across it 1.94 each on average; Br2's p orbital along the axis of Vzz holds 1.20 electrons, and the two across it 1.94 each on average. These counts move charge from anions to cations, so they compare only between sites with like neighbours, and to about 0.03 electron. In our tests such counts followed large changes of a gradient, but not always those of about 10%.", "Where the asymmetry is near 1, Vzz's sign and axis say little."]}, "run_times": {"this_property": ["r²SCAN+rVV10 single point with electric field gradients (62 atoms, 60 k-points): 39 s on 16 vCPUs (Intel Xeon).", "r²SCAN+rVV10 single point (62 atoms, 60 k-points): 89 s on 16 vCPUs (Intel Xeon).", "Together these used 34 vCPU-minutes."]}}